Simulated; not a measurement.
{"formula": "Cu2GaS3", "space_group": "Imm2", "property": "relaxed structure and formation energy", "method": {"name": "r²SCAN", "program": "dft", "known_error": "On compounds other than oxides and halides in our tests, it missed measured formation enthalpies by 0.06 eV per atom and volumes by 1.6% on average. Its competing phases and elements may have used any of our builds. Put on one zero, their energies agreed within 0.13 meV per atom in nine of ten, but about one magnetic run in fifty ended in another state."}, "notes": ["A learned potential took the relaxation's first steps, and DFT finished it. No distortion of lower symmetry was looked for, except any that an order of spins or orbitals brings, so the crystal may be unstable against one.", "The hull is built from a list of measured and predicted phases of these elements, in the same method. Most of those were relaxed by a learned potential and then loosely by DFT, which in a few left the potential's cell as it was.", "In our tests the cohesive energies of 22 transition metals missed by 0.4 eV per atom on average, and a compound carries its elements' errors in proportion.", "The states at the Fermi level are averaged over about 0.1 eV.", "A label such as S1 counts that element's sites, in the structure's order.", "The formation energy is relative to fcc Cu, α-Ga and orthorhombic S₈."], "structure": {"cell": {"a": 3.672, "b": 11.181, "c": 5.316}, "sites": [["Cu", "4d", 0, 0.3306, 0], ["Ga", "2a", 0, 0, 0.0167], ["S", "2b", 0, 0.5, 0.2514], ["S", "4d", 0, 0.1687, 0.2549]], "relaxed_in": "r²SCAN", "before_relaxation": {"source": "a calculated one from the Alexandria database", "space_group": "Imm2", "cell": {"a": 3.706, "b": 11.267, "c": 5.371}, "sites": [["Cu", "4d", 0, 0.3307, 0], ["Ga", "2a", 0, 0, 0.0179], ["S", "2b", 0, 0.5, 0.2514], ["S", "4d", 0, 0.1693, 0.2558]]}}, "values": {"formation_energy_eV_per_atom": -0.584, "energy_above_hull_meV_per_atom": 0, "cohesive_energy_eV_per_atom": 3.83, "band_gap_eV": 0.0, "states_at_fermi_level_per_eV_per_atom": 0.51, "unenhanced_sommerfeld_coefficient_mJ_per_K2_per_mol_of_atoms": 1.2, "density_g_per_cm3": 4.46, "volume_Å3_per_atom": 18.19, "magnetic_order": "none", "dimensions_of_bonding": 3, "is_polar": true, "nearest_neighbours_Å": {"Cu–S": 2.25, "Ga–S": 2.27}, "neighbours": {"Cu": "4 S (2 at 2.25, 1 at 2.26 and 1 at 2.32 Å) [CuS₄ tetrahedron]", "Ga": "4 S (2 at 2.27 and 2 at 2.31 Å) [GaS₄ tetrahedron, angles 105 to 112°]", "S1": "2 Ga at 2.31 Å and 2 Cu at 2.32 Å", "S2": "3 Cu (2 at 2.25 and 1 at 2.26 Å) and 1 Ga at 2.27 Å"}, "shortest_distances_of_other_pairs_Å": {"Cu–Cu": 3.67, "Ga–Ga": 3.67, "Cu–Ga": 3.68}, "lowest_mixture_of_other_formulas": [{"formula": "Cu5Ga2S7", "space_group": "C2", "share_of_atoms": 0.778, "formation_energy_eV_per_atom": -0.543, "structure_is_by_analogy": true}, {"formula": "CuGaS2", "space_group": "I-42d", "share_of_atoms": 0.222, "formation_energy_eV_per_atom": -0.712, "structure_is_from": "the Materials Project"}], "energy_above_that_mixture_meV_per_atom": -3}, "notes_on_the_results": {"notes": ["Through its 4 S, Cu shares corners with 7 Cu (Cu–S–Cu 109 to 110°) and 5 Ga. Through its 4 S, Ga shares corners with 10 Cu and 2 Ga (Ga–S–Ga 105°).", "Another structure of this formula, one from Alexandria in space group Cc, lies 1 meV per atom below the crystal, which counts as a tie, and has nearly the same volume.", "No lower state came from starting with parallel or opposed spins."]}, "run_times": {"relaxation_and_ground_state": ["The learned potential PET-MAD, first guess at the structure, which DFT may not use (6 atoms): 12 s on 4 vCPUs (AMD EPYC).", "r²SCAN single point, 11 runs: from 12 s (6 atoms, 320 k-points, light settings) to 28 s (6 atoms, 960 k-points) on 4 vCPUs (AMD EPYC), summing to 3.4 min.", "r²SCAN single point, 2 runs (12 atoms, spin-polarised, light settings): 11 s (200 k-points) and 14 s (216 k-points) on 16 vCPUs (AMD EPYC).", "r²SCAN relaxation (6 atoms, 360 k-points, 5 steps): 27 s on 4 vCPUs (AMD EPYC).", "r²SCAN single point with band energies (6 atoms, 432 k-points, bands at 327 k-points): 12 s on 16 vCPUs (AMD EPYC).", "Together these used 26 vCPU-minutes."]}}